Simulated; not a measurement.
{"formula": "Pd4SnAs", "space_group": "Pnma", "property": "Mössbauer parameters", "of": {"nucleus": "119Sn"}, "method": {"name": "r²SCAN", "program": "dft", "known_error": "In our tests its isomer shifts missed 27 measured ones by 0.12 mm/s on average, and its splittings were typically a quarter off, and too large for tin(II)."}, "notes": ["The parameters are for atoms at rest. Velocities are for the γ ray of 23.87 keV. The splitting has the sign of eQVzz, for the excited level's tabulated quadrupole moment Q of −132 mb (Stone, IAEA, INDC(NDS)-0833, 2021).", "The isomer shift is against CaSnO₃ or SnO₂, from the density at the nucleus by a straight line that is fitted to the measured shifts of 27 sites. How well it ranks similar crystals hasn't been tested.", "Spin–orbit coupling is left out, which can move the gradients at and beside Sn. In our tests it moved some heavy elements' by next to nothing, and Bi's in Bi₂Se₃ by over half."], "structure": {"cell": {"a": 6.995, "b": 3.301, "c": 16.888}, "sites": [["Pd", "4c", 0.0146, 0.25, 0.2099], ["Pd", "4c", 0.0434, 0.25, 0.9324], ["Pd", "4c", 0.1011, 0.25, 0.4405], ["Pd", "4c", 0.1646, 0.25, 0.6594], ["Sn", "4c", 0.2924, 0.25, 0.8122], ["As", "4c", 0.2403, 0.25, 0.055]], "relaxed_in": "r²SCAN", "starting_structure": "a calculated one from the Alexandria database"}, "values": {"sites": {"Sn": {"isomer_shift_mm_per_s": 1.59, "quadrupole_splitting_mm_per_s": -1.1, "Vzz_1e21_V_per_m2": 12.9, "asymmetry": 0.41, "Vzz_axis": "along b"}}}, "ground_state": {"method": "r²SCAN", "program": "dft", "energy_above_hull_meV_per_atom": 19, "magnetic_order": "none"}, "notes_on_the_results": {"notes": ["By Löwdin's projections, Sn's valence shell holds 1.35 s and 2.73 p electrons, of which the p orbital along the axis of Vzz holds 0.81 electrons, and the two across it 0.96 each on average. These counts move charge from anions to cations, so they compare only between sites with like neighbours, and to about 0.03 electron. In our tests an imbalance of under 0.2 electron followed the gradient poorly. In a few test crystals an s electron was worth about +3.6 mm/s of shift, and a p electron −0.4."]}, "run_times": {"this_property": ["r²SCAN single point with electric field gradients, 2 runs (24 atoms): 37 s (504 k-points) and 51 s (220 k-points) on 16 vCPUs.", "r²SCAN single point (24 atoms, 220 k-points): 65 s on 16 vCPUs (Intel Xeon).", "Together these used 41 vCPU-minutes."]}}